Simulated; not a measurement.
{"formula": "Sr2MgSi2O7", "space_group": "P-42_1m", "property": "relaxed structure and ground state", "method": {"name": "revPBE+D3", "program": "dft", "in_general": "The crystal is relaxed with density functional theory in a plane-wave PAW code, using revPBE+D3, with spin. That is revPBE, a GGA functional, with the D3(BJ) correction for dispersion forces. DFT starts from a learned potential's guess (PET-MAD or PET-OMat) where that lies near the starting structure, and from the starting structure too where the guess goes far. A few collinear magnetic orders are tried wherever a moment survives, and the relaxation keeps the starting symmetry unless such an order lowers it. All this is at 0 K, for perfectly ordered crystals, without zero-point energy, spin–orbit coupling or a Hubbard U."}, "values": {"volume_Å3_per_atom": 13.93, "density_g_per_cm3": 3.65, "formation_energy_eV_per_atom": -2.99, "band_gap_eV": 4.81, "least_direct_gap_eV": 5.07, "magnetic_order": "none"}, "structure": {"cell": {"a": 8.031, "c": 5.185}, "sites": [["Sr", "4e", 0.1655, 0.6655, 0.4922], ["Mg", "2a", 0, 0, 0], ["Si", "4e", 0.3604, 0.8604, 0.0568], ["O", "2c", 0, 0.5, 0.8354], ["O", "4e", 0.359, 0.859, 0.7451], ["O", "8f", 0.0796, 0.1886, 0.7983]], "relaxed_in": "revPBE+D3", "starting_structure": "a measured one from the Crystallography Open Database", "before_relaxation": {"space_group": "P-42_1m", "cell": {"a": 8.011, "c": 5.164}, "sites": [["Sr", "4e", 0.1659, 0.6659, 0.4926], ["Mg", "2a", 0, 0, 0], ["Si", "4e", 0.3647, 0.8647, 0.0542], ["O", "2c", 0, 0.5, 0.842], ["O", "4e", 0.3616, 0.8616, 0.7494], ["O", "8f", 0.0788, 0.1947, 0.8111]]}}, "measured": ["Measured at 293 K: a = 8.011 Å and c = 5.164 Å (Endo et al., Inorganic Chemistry, 2010; COD 4317123). The relaxed volume is 0.9% larger. In the measured cell, the relaxed fractional coordinates put every atom within 0.09 Å of its measured place."], "notes_on_the_results": {"notes": ["Relaxed Sr₂MgSi₂O₇: space group P-42_1m, 24 atoms in the primitive cell, 13.93 Å³ per atom, 3.65 g/cm³", "Neighbours: Sr has 8 O at 2.55 to 2.79 Å. Mg has 4 O at 1.95 Å [MgO₄ tetrahedron, angles 107 to 115°]. Si has 4 O (1 at 1.62, 2 at 1.64 and 1 at 1.68 Å) [SiO₄ tetrahedron, angles 102 to 117°]. O1 has 2 Si at 1.68 Å (141° apart) and 2 Sr at 2.59 Å. O2 has 1 Si at 1.62 Å and 3 Sr (1 at 2.56 and 2 at 2.76 Å). O3 has 1 Si at 1.64 Å, 1 Mg at 1.95 Å and 2 Sr at 2.55 and 2.79 Å. The shortest Mg–Si distance is 3.12 Å, Sr–Si 3.16 Å, Si–Si 3.17 Å, Sr–Sr 3.76 Å and Sr–Mg 3.94 Å.", "Formation energy: −2.990 eV per atom, from fcc Sr (space group Fm-3m), hcp Mg (space group P6_3/mmc), Si (space group Fd-3m) and O₂ molecules.", "Magnetism: no moments survive from a start with parallel spins.", "Band gap (revPBE+D3): 4.81 eV, indirect, from Z to Γ. The least direct gap is 5.07 eV, at Γ."]}, "run_times": {"this_calculation": ["revPBE+D3 single point, 2 runs (24 atoms): 15 s (175 k-points) and 33 s (24 k-points, spin-polarised) on 4 vCPUs.", "revPBE+D3 relaxation (24 atoms, 24 k-points, 6 steps): 18 s on 4 vCPUs (Intel Xeon).", "revPBE+D3 single point with band energies, 2 runs (24 atoms, 24 k-points): 21 s (bands at 39 k-points) and 37 s (bands at 13 k-points) on 4 vCPUs.", "s-dftd3, D3 dispersion energies at several volumes (24 atoms): 1 s on 4 vCPUs (AMD EPYC).", "Together these used 8.3 vCPU-minutes."]}}